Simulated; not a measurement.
{"formula": "AgBSe2", "space_group": "P-1", "property": "one free layer's structure and bands, and the energy to peel it off the crystal", "method": {"name": "r²SCAN+rVV10, with HSE06 for the gap that is marked so", "program": "dft", "known_error": "In our tests its exfoliation energies lay within the wide scatter of measurements for three crystals and 35% under the one measurement for a fourth, the gaps of 11 monolayers were on average a fifth narrower than tunnelling spectra give on a substrate (which itself narrows them), and the ionisation energies of three dichalcogenides were within 0.15 eV of the usual values on a substrate, so that with the narrow gaps their affinities came out 0.4 to 0.6 eV too large, while wide-gap BN's ionisation energy was 1.5 eV too small. Those tests were all without HSE06."}, "notes": ["Here k is in the reciprocal vectors of the layer's cell.", "The layer's values leave out spin–orbit coupling.", "The shortest contact between the crystal's layers is Se–Se.", "The layer was relaxed with about 14 Å of vacuum between its images, keeping its symmetry, and wasn't tested for distortions or unstable vibrations. Its cell is converged to about 0.3% by its stress, with any steps made between relaxations in fixed cells.", "The space group and the ground state are the bulk crystal's, as are the sizes of the errors in the later notes, though their warnings about the method hold for the layer too.", "The remaining notes are on the crystal's structure and ground state.", "r²SCAN+rVV10 puts Cu's and Ag's filled d levels too high, so such a compound's gap is typically 0.6 to 1.1 eV too narrow, and can close."], "caution": "Some of these results are doubtful; see the notes after them.", "structure": {"free_layer": {"layer_group_in_its_standard_setting": "p-1", "cell": {"a": 4.384, "b": 7.167, "gamma": 91.43}, "columns": ["element", "x", "y", "height_Å"], "atoms": [["Ag", 0.248, 0.3764, -0.053], ["Ag", 0.752, 0.6236, 0.053], ["B", 0.1155, 0.8692, -0.628], ["B", 0.8845, 0.1308, 0.628], ["Se", 0.2936, 0.6763, -1.675], ["Se", 0.9203, 0.0997, -1.348], ["Se", 0.0797, 0.9003, 1.348], ["Se", 0.7064, 0.3237, 1.675]], "relaxed_in": "r²SCAN+rVV10"}, "bulk_crystal": {"cell": {"a": 4.411, "b": 7.189, "c": 7.056, "alpha": 59.59, "beta": 85.59, "gamma": 88.16}, "sites": [["Ag", "2i", 0.245, 0.1204, 0.5056], ["B", "2i", 0.1033, 0.5802, 0.6024], ["Se", "2i", 0.1013, 0.7085, 0.2771], ["Se", "2i", 0.2682, 0.6894, 0.7714]], "relaxed_in": "r²SCAN+rVV10", "starting_structure": "a calculated one from the Alexandria database"}}, "values": {"exfoliation_energy_meV_per_Å2": 12.6, "exfoliation_energy_meV_per_atom": 50, "exfoliation_energy_from_a_better_stacking_meV_per_Å2": 14.8, "layer_band_gap_eV": 1.81, "layer_gap_is_direct": null, "layer_least_direct_gap_eV": 1.9, "layer_least_direct_gap_at": "a point near k = (0.01, −0.19)", "layer_band_gap_hse06_eV": 2.39, "layer_ionisation_energy_eV": 5.82, "layer_electron_affinity_eV": 4.01, "layer_magnetic_order": "none", "layer_thickness_between_outermost_nuclei_Å": 3.35, "layer_strain_when_freed_percent": {"least": -0.8, "greatest": -0.1}, "layer_spacing_in_the_crystal_Å": 6.07, "shortest_contact_between_layers_Å": 3.66}, "ground_state": {"method": "r²SCAN+rVV10", "program": "dft", "energy_above_hull_meV_per_atom": 117, "magnetic_order": "none"}, "notes_on_the_results": {"notes": ["By an estimate from runs of rigid layers, the crystal would gain 2.1 meV/Å² by sliding its layers to another stacking.", "The layer's gap comes out indirect, with its valence top at k = (0, 0.5) and its conduction bottom at Γ, but by under 0.1 eV, too little for the method to settle.", "In HSE06, by the DFT code, at the same positions and without spin–orbit coupling, the layer's gap is 2.39 eV, indirect by 0.11 eV. The crystal's gap in HSE06 is 1.67 eV.", "The remaining notes are on the crystal's structure and ground state.", "Another structure of this formula, one built by analogy with a form of CuBSe₂, in space group I-42d, lies 71 meV per atom below the crystal."]}, "run_times": {"this_property": ["r²SCAN+rVV10 single point, 11 runs (8 atoms): from 13 s to 35 s (both of those: 100 k-points) on 4 vCPUs (AMD EPYC), summing to 3.7 min.", "r²SCAN+rVV10 relaxation in a fixed cell, 5 runs (8 atoms, 20 k-points, cell with vacuum): from 7 s to 13 s (both of those: 4 steps) on 16 vCPUs (AMD EPYC), summing to 49 s.", "r²SCAN+rVV10 single point with band energies, 3 runs (8 atoms, 24 k-points, cell with vacuum): from 12 s (bands at 66 k-points) to 19 s (bands at 94 k-points) on 16 vCPUs (AMD EPYC), summing to 44 s.", "r²SCAN+rVV10 single point with band energies (8 atoms, 24 k-points, bands at 17 k-points, cell with vacuum): 29 s on 4 vCPUs (AMD EPYC).", "HSE06 single point with band energies (8 atoms, 18 k-points, bands at 7 k-points, cell with vacuum): 31 s on 32 vCPUs (AMD EPYC).", "HSE06 single point with band energies (8 atoms, 96 k-points, bands at 1 k-point): 35 s on 16 vCPUs (AMD EPYC).", "Together these used 67 vCPU-minutes."]}}